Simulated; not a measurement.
{"formula": "Ta4NiAl", "space_group": "P4/mcc", "property": "Bader charges", "method": {"name": "r²SCAN, with Bader's analysis of the density", "program": "our DFT code", "known_error": "In our tests on over 100 crystals, our DFT code's and VASP's mean charges of an element differed by 0.01 e in the median, and by about 0.3 e at most, in perchlorates, where our DFT code's match a calculation with all the electrons."}, "notes": ["A Bader charge is not an oxidation state: in a salt it's usually smaller, and in an alloy it also counts how the atoms share the space.", "Our own script averages the atoms' charges, and gives any maximum of the density on a bond between two like atoms of a non-metal or metalloid to those atoms.", "Electrons between the atoms, as in an electride, count as an atom's unless the density has a maximum there.", "The values leave out spin–orbit coupling."], "caution": "Some of these results are doubtful; see the notes after them.", "structure": {"cell": {"a": 6.292, "c": 4.954}, "sites": [["Ta", "8m", 0.1445, 0.332, 0], ["Ni", "2a", 0, 0, 0.25], ["Al", "2c", 0.5, 0.5, 0.25]], "relaxed_in": "r²SCAN", "starting_structure": "a calculated one from the Alexandria database"}, "values": {"mean_charges_e": {"Ta": 0.47, "Ni": -1.41, "Al": null}, "mean_basin_volumes_Å3": {"Ta": 17.3, "Ni": 14.3, "Al": 13.0}, "electrons_outside_the_atoms_per_formula_unit": null}, "ground_state": {"method": "r²SCAN", "program": "our DFT code", "energy_above_hull_meV_per_atom": 46, "magnetic_order": "none"}, "notes_on_the_results": {"notes": ["The density has maxima away from the nuclei, whose 0.43 electrons per formula unit belong to no atom.", "Some are so faint that a small change of the density could remove them. Al has −0.05 e with them and about −0.48 without, so its charge is not settled."]}, "run_times": {"this_property": ["Our DFT code, r²SCAN single point with Bader charges (12 atoms, 432 k-points): 1.7 min on 4 vCPUs (AMD EPYC)."]}}